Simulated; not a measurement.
{"formula": "Sr2MgAg3In4", "space_group": "P-4m2", "property": "orbital make-up of the electronic states", "method": {"name": "r²SCAN, with Löwdin's projections of the states", "program": "our DFT code", "known_error": "In our tests on 61 crystals, our DFT code and VASP agreed within 0.05 eV on a centre and 1 point on a share nine times in ten, but another choice of orbitals often changes a share by 10 to 60% of itself, and typically moves a centre by 0.1 eV, or by 0.3 for an early metal's d and 0.7 for a metal's p."}, "notes": ["Our DFT code projects the states on free atoms' orbitals, made orthogonal by Löwdin's method, and our own script averages over energy, so counts and shares are approximate.", "A shell's centre is the mean energy of the middle 80% of its filled states, over all its element's atoms, and its marks are the means around their 10% and 90% points. Its count includes its share of the bonds, so a formally empty shell has one too.", "Energies are from the Fermi level, and states are counted down to −12 eV, or −17 for In 5s and In 5p. A shell may have gaps between its marks, so its centre is a mean and needn't be a level. Weight in a distant band can pull a mark far out, and the centre too.", "Densities of states are of both spins, and are converged to about 5%, except beside narrow peaks and in dips. Those at the Fermi level are averaged over about 0.1 eV, so beside a steep edge they take in its tail.", "The rest of the states lies in shells that aren't named, such as most elements' outer s, or in no orbital, as between the atoms. Most metals' empty p shells aren't projected on, so their neighbours' counts and shares take in part of that weight.", "The empty d shell of Sr is projected on for the shares, and not for the counts.", "The d shell of Sr is wide enough to take in part of the neighbours' states, so its weight at the Fermi level can be too high.", "These states are calculated without spin–orbit coupling, which would split In 5p."], "values": {"filled_shells": {"Ag 4d": {"electrons_per_atom": 9.8, "centre_eV": -5.03, "lower_mark_eV": -5.7, "upper_mark_eV": -4.3}, "In 5s": {"electrons_per_atom": 1.5, "centre_eV": -5.46, "lower_mark_eV": -7.6, "upper_mark_eV": -1.7}, "In 5p": {"electrons_per_atom": 2.7, "centre_eV": -2.04, "lower_mark_eV": -5.6, "upper_mark_eV": -0.3}}, "states_at_the_fermi_level_per_eV_per_atom": 0.52, "mean_states_per_eV_per_atom_in_ranges_from_the_fermi_level": {"−1.5 to 0 eV": 0.47, "−0.3 to 0 eV": 0.52, "0 to 0.3 eV": 0.5, "0 to 1.5 eV": 0.37}, "shares_at_the_fermi_level_percent": {"In 5p": 60, "Sr 4d": 22, "In 5s": 4, "Ag 4d": 4, "the rest": 11}, "states_at_the_fermi_level_per_eV_per_atom_of_its_element": {"Sr 4d": 0.56, "Ag 4d": 0.063, "In 5s": 0.051, "In 5p": 0.78}}, "structure": {"cell": {"a": 4.588, "c": 12.286}, "sites": [["Sr", "2g", 0, 0.5, 0.2563], ["Mg", "1a", 0, 0, 0], ["Ag", "1b", 0.5, 0.5, 0], ["Ag", "2g", 0, 0.5, 0.636], ["In", "1c", 0.5, 0.5, 0.5], ["In", "1d", 0, 0, 0.5], ["In", "2g", 0, 0.5, 0.859]], "relaxed_in": "r²SCAN", "starting_structure": "a calculated one from the Alexandria database"}, "ground_state": {"method": "r²SCAN", "program": "our DFT code", "energy_above_hull_meV_per_atom": 83, "magnetic_order": "none"}, "notes_on_the_results": {"notes": ["Within 1.5 eV of the Fermi level the density of states, per eV and atom and averaged over about 0.1 eV, is highest (0.58) at −0.45 eV. It stays above half of that from −2.08 to +0.97 eV, which reaches beyond those 1.5 eV. Within 1.5 eV of the Fermi level it is lowest (0.23) at the upper end of that range."]}, "run_times": {"this_property": ["Our DFT code, r²SCAN single point with density of states, 2 runs (10 atoms, 192 k-points, 1,176-point k-mesh for the density of states): 35 to 36 s each on 16 vCPUs (AMD EPYC).", "Of these, the runs added for the analysis of the shells (methods run: r²SCAN) used 9.3 vCPU-minutes.", "Of these, the runs added for the analysis of the Fermi level (methods run: r²SCAN) used 9.6 vCPU-minutes.", "A calculation may also rest on runs that weren't added for it."]}}